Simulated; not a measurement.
{"formula": "PdNb2O6", "space_group": "C2/c", "property": "lattice thermal conductivity", "of": {"temperature_K": 600}, "method": {"name": "the phonons' Boltzmann equation with three-phonon, four-phonon and isotope scattering, and wave-like tunnelling between branches, on forces from r²SCAN", "program": "The DFT code, phono3py 4.13 and FourPhonon 1.3, with our own scripts for the force constants", "known_error": "In our test of r²SCAN near 300 K on 7 crystals with such strongly damped phonons, it was typically a factor of 1.4 from the measured value, and mostly too low."}, "notes": ["The crystal is taken as perfectly ordered, and any mixing of its elements on one kind of site, as in a solid solution, would usually lower the conductivity, and greatly if their masses differ widely.", "The conductivity is a mean over directions, for the perfect lattice as it is at 0 K, whether or not that survives to this temperature.", "The force constants were fitted to the forces in 78 randomly displaced supercells, with Born charges found by perturbation theory with r²SCAN.", "The strongest bonds set the cubic forces' share, which says little of a loosely held atom.", "The carriers' medians are weighted by the heat that each mode carries, and that of the free path needn't be the product of the other two. These medians follow whichever modes still carry the heat, so more scattering can raise them.", "Branches are counted from the lowest at each wavevector.", "The phonons' mesh has 378 wavevectors, and a listed mode's share of the heat is that of all its equivalent wavevectors together. The modes nearest Γ also stand for the longer waves that the mesh misses, so their shares, and those of the lowest frequencies, depend on the mesh.", "Tunnelling between branches is in the conductivity, and is left out of the shares of the heat and of the medians.", "An element's sites are numbered in the order in which the structure lists them.", "Wavevectors q are in the reciprocal axes of the conventional cell.", "The remaining notes are on the crystal's structure and ground state.", "In our tests on compounds of Rh, Ir, Pd, Pt or Au with oxygen or a halogen, the gap in r²SCAN was typically 30 to 50% narrower than HSE06's, which may itself be too wide."], "caution": "Some of these results are doubtful; see the notes after them.", "structure": {"cell": {"a": 17.604, "b": 4.683, "c": 5.786, "beta": 99.63}, "sites": [["Pd", "4e", 0, -0.0001, 0.25], ["Nb", "8f", 0.1712, 0.2503, 0.1371], ["O", "8f", 0.0797, 0.0278, 0.0387], ["O", "8f", 0.1405, 0.487, 0.3521], ["O", "8f", 0.2243, 0.0362, 0.8543]], "relaxed_in": "r²SCAN", "starting_structure": "a calculated one from the Open Quantum Materials Database"}, "values": {"conductivity_W_per_m_K": 3.2, "conductivity_by_axis_W_per_m_K": {"a": 2.4, "b": 2.5, "c": 4.6}, "isotopically_pure_conductivity_W_per_m_K": 3.2, "conductivity_in_100_nm_grains_W_per_m_K": 2.7, "conductivity_by_axis_within_one_100_nm_grain_W_per_m_K": {"a": 1.9, "b": 2.0, "c": 4.0}, "frequency_below_which_heat_is_carried_in_100_nm_grains_cm-1": {"50%": 78, "90%": 335}, "percent_of_heat_by_the_lowest_three_branches_in_100_nm_grains": 58, "lattice_thermal_diffusivity_mm2_per_s": 1.1, "isochoric_heat_capacity_MJ_per_m3_K": 2.93, "heat_carriers": {"median_free_path_nm": 13, "median_speed_km_per_s": 2.9, "median_lifetime_ps": 4.1, "percent_of_heat_capacity_that_carries_half_the_heat": 0.89}, "frequency_below_which_heat_is_carried_cm-1": {"50%": 65, "90%": 269}, "percent_of_heat_by_frequency_cm-1": {"0 to 100": 69, "100 to 200": 18, "200 to 300": 4, "300 to 400": 2, "400 to 500": 1, "500 to 600": 1, "over 600": 4}, "percent_of_heat_by_branch": {"1": 19, "2": 25, "3": 22, "4": 4, "5": 4, "6": 5, "7 to 54": 22}, "modes_that_carry_the_most_heat": [{"branch": 3, "at": "q = (0, 1/9, 0)", "equivalent_wavevectors": 2, "frequency_cm-1": 43, "speed_km_per_s": 4.9, "lifetime_ps": 20, "percent_of_heat": 3.6}, {"branch": 2, "at": "q = (1/3, 0, 0)", "equivalent_wavevectors": 2, "frequency_cm-1": 22, "speed_km_per_s": 3.5, "lifetime_ps": 52, "percent_of_heat": 3.5}, {"branch": 3, "at": "q = (0, 0, 1/7)", "equivalent_wavevectors": 2, "frequency_cm-1": 58, "speed_km_per_s": 6.8, "lifetime_ps": 7.7, "percent_of_heat": 2.7}, {"branch": 2, "at": "q = (0, 1/9, 1/7)", "equivalent_wavevectors": 4, "frequency_cm-1": 37, "speed_km_per_s": 3.2, "lifetime_ps": 21, "percent_of_heat": 2.6}, {"branch": 3, "at": "q = (1/3, 0, 0)", "equivalent_wavevectors": 2, "frequency_cm-1": 37, "speed_km_per_s": 5.9, "lifetime_ps": 12, "percent_of_heat": 2.3}, {"branch": 3, "at": "q = (1/3, 1/9, 0)", "equivalent_wavevectors": 4, "frequency_cm-1": 50, "speed_km_per_s": 4.7, "lifetime_ps": 8.4, "percent_of_heat": 2.2}, {"branch": 2, "at": "q = (0, 0, 1/7)", "equivalent_wavevectors": 2, "frequency_cm-1": 30, "speed_km_per_s": 3.7, "lifetime_ps": 20, "percent_of_heat": 2.1}, {"branch": 1, "at": "q = (0, 1/9, 1/7)", "equivalent_wavevectors": 4, "frequency_cm-1": 32, "speed_km_per_s": 3.2, "lifetime_ps": 13, "percent_of_heat": 1.7}], "heat_capacity_weighted_anharmonic_linewidth_percent_of_frequency": 4.4, "cubic_forces_at_classical_thermal_displacements_percent_of_harmonic": 21, "four_phonon_percent_of_heat_carrying_phonons_scattering": 10, "tunnelling_percent_of_conductivity": 22}, "ground_state": {"method": "r²SCAN", "program": "dft", "energy_above_hull_meV_per_atom": 67, "magnetic_order": "none"}, "notes_on_the_results": {"notes": ["The conductivity would be 9% higher without four-phonon scattering, and unchanged in the relaxation-time approximation.", "Our own correction for the longest sound waves, which phono3py's mesh samples poorly, gives 11% of the conductivity.", "The grains' walls are taken to scatter every phonon. The conductivity in grains includes 0.70 W/(m K) of tunnelling, which was calculated again with the walls' scattering added to the modes' widths. The values by axis within one grain include tunnelling.", "Tunnelling isn't calculated again for the mean values without four-phonon scattering and with one isotope of each element, but is held at 0.69 W/(m K).", "By the fitted force constants, the lowest optical mode at Γ is 92 cm⁻¹, moving the atoms mostly along c, with 52% of its kinetic energy on Pd, 31% on Nb and 18% on O (11% on O1); and the lowest mode of the waves that double the cell, at the zone-boundary point q = (1, 0, 0), is 28 cm⁻¹, moving the atoms mostly along b, with 69% of its kinetic energy on Nb and 31% on O (11% on O1 and 10% on O2). Under 40 cm⁻¹ the fit can be off by tens of cm⁻¹, and can hide a weak instability. A mode can be low because its atoms are heavy, so these shares needn't show which atom is held most loosely.", "At 600 K its phonons are strongly damped. Heat then also shifts their frequencies, which is left out, and can change the value by a third or more.", "A separate calculation of its harmonic spectrum, by frozen waves, found no imaginary mode at its own wavevectors."]}, "run_times": {"this_property": ["Drawing of randomly displaced supercells: 2 s on 4 vCPUs (AMD EPYC).", "r²SCAN single point, 82 runs: from 6 s (54 atoms, 8 k-points) to 65 s (90 atoms, 12 k-points) on 16 vCPUs, summing to 27 min.", "r²SCAN DFPT permittivity and Born charges with their ground state (18 atoms, 120 k-points, further k-points of its own for the field's response): 58 s on 16 vCPUs (Intel Xeon).", "phono3py and FourPhonon, phonon Boltzmann transport with three-phonon scattering and randomly sampled four-phonon processes, after a fit of force constants to given forces (18 atoms, 378 three-phonon q-points): 4.7 min on 16 vCPUs (AMD EPYC).", "Together these used 8.6 vCPU-hours."]}}